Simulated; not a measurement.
{"material": "amorphous Si₇₁Y₂₉ oxynitride with 39% N", "family": "silicate glasses and oxynitrides", "design": {"base": "Si", "second": "Y", "second_percent": 29, "third": null, "third_percent": 0, "fourth": null, "fourth_percent": 0, "nitrogen": 39}, "nominal_atomic_percent": {"N": 23.72, "O": 37.1, "Si": 27.82, "Y": 11.36}, "method": "One cell of this glass, which learned potentials quenched from the melt and DFT then relaxed. One cell's values scatter about the glass's. Springs kept the hot anions from pairing. So fast a quench leaves more disorder than a real glass has, and the composition may really crystallise or unmix. VASP then calculated the cells in r²SCAN+rVV10 at one k-point, without spin. A learned potential proposes how the ions follow a strain or a field, and directions in which it slides are pinned. That can leave one cell's modulus a fifth too high. The moduli are Voigt's averages, an upper bound. Neighbours are counted within 1.32 times the cation's usual distance to its three nearest anions, and their means are over the cations. The mean bond length averages each kind of bond's median. The formation energy is from the elements' crystals and molecules, with no correction. The electrons' responses are plain r²SCAN's. The spectrum is of independent electrons on a finer mesh, with the empty bands raised by HSE06's shift. Tauc's line is fitted where α is 30,000 to 200,000 per cm, and no gap is given where it ends well below the cells' lowest transitions. The index is at 633 nm, from ε∞ in a finite field, with that spectrum's dispersion.", "check_against_measurements": {"summary": "Against measurements on dense films and bulk glasses of oxides and oxynitrides, this method's mean error, and its root-mean-square error in a change, were: density 1% low and 5% (45 cases); Young's modulus 18% low and 21% (29 cases); index 1% high and 3% (34 cases); dielectric constant κ 3% low and 37% (76 cases); Tauc gap 13% low and 23% (31 cases, and 1 with no value). Over amorphous materials of all sorts, they were 1% high and 2% for 50 bond lengths, and 1% high and 13% for 53 coordination numbers. No formation energy or thermal conductivity was compared.", "properties": {"density": {"bar": "met", "least_change_taken_as_resolved": "12%"}, "Young's modulus": {"bar": "missed, with an error in a change of 21% (23% among films), against a bar of 11% and 64% for predicting no change", "least_change_taken_as_resolved": "26%"}, "refractive index": {"bar": "missed, with an error in a change of 4.1% among films, against a bar of 3.5% and 19% for predicting no change", "least_change_taken_as_resolved": "7%"}, "dielectric constant κ": {"bar": "missed, with an error in a change of 37% (45% among films), against a bar of 15% and 90% for predicting no change", "least_change_taken_as_resolved": "45%"}, "Tauc gap": {"bar": "missed, with an error in a change of 23%, against a bar of 9% and 39% for predicting no change", "least_change_taken_as_resolved": "26%"}, "mean bond length": {"bar": "missed, with an error in a change of 2.7% among films, against a bar of 2% and 22% for predicting no change", "least_change_taken_as_resolved": "4%"}, "mean coordination number": {"bar": "missed, with an error in a change of 13% (15% among films), against a bar of 10% and 69% for predicting no change", "least_change_taken_as_resolved": "17%"}}}, "atoms_in_the_cell": {"N": 23, "O": 36, "Si": 27, "Y": 11}, "density_g_per_cm3": 3.54, "youngs_modulus_gpa": 116.88, "mean_coordination": 4.658, "mean_bond_length_angstrom": 1.943, "formation_energy_ev_per_atom": -2.449, "bulk_modulus_gpa": 88.832, "shear_modulus_gpa": 45.631, "failures": [], "structure_from_the_learned_potential": {"cubic_cell_side_angstrom": 10.749, "positions_angstrom": {"N": [[0.807, 6.778, 8.452], [6.85, 8.951, 7.119], [6.352, 0.976, 8.23], [10.158, 7.154, 3.562], [0.822, 0.361, 1.85], [3.24, 10.632, 3.416], [1.147, 1.218, 4.618], [6.554, 5.953, 7.724], [0.937, 5.026, 2.607], [0.662, 8.078, 6.078], [2.333, 7.348, 4.323], [4.617, 9.508, 8.656], [2.97, 7.653, 10.002], [3.463, 1.055, 7.446], [2.595, 4.266, 5.704], [1.246, 4.037, 8.195], [3.156, 9.54, 6.006], [1.076, 7.66, 1.299], [7.403, 6.189, 10.443], [6.82, 3.491, 9.465], [1.899, 9.423, 8.294], [1.499, 5.244, 10.695], [7.316, 7.307, 5.328]], "O": [[7.638, 4.855, 4.304], [6.816, 7.076, 2.852], [9.058, 7.212, 7.366], [5.133, 5.769, 4.764], [0.227, 1.198, 10.184], [6.764, 10.211, 1.732], [4.86, 8.798, 0.698], [8.95, 2.082, 8.541], [10.72, 3.288, 5.714], [9.262, 2.454, 3.867], [5.132, 0.611, 5.173], [9.068, 9.819, 0.99], [3.472, 6.243, 1.526], [7.695, 1.188, 10.638], [10.435, 3.093, 1.217], [5.263, 8.876, 4.57], [9.498, 6.013, 1.352], [3.818, 3.167, 3.206], [0.598, 9.537, 3.978], [5.077, 5.105, 9.965], [9.872, 10.242, 8.564], [5.173, 2.989, 6.578], [4.948, 2.675, 0.795], [1.941, 2.722, 0.735], [7.635, 9.919, 4.509], [6.152, 2.044, 2.954], [3.221, 10.576, 10.701], [5.639, 4.755, 2.224], [4.318, 2.768, 9.051], [9.78, 5.164, 9.572], [0.647, 1.383, 7.72], [0.041, 5.544, 6.175], [7.087, 9.601, 9.813], [9.633, 7.774, 10.186], [3.108, 7.118, 7.176], [9.429, 0.842, 5.776]], "Si": [[0.572, 1.71, 0.992], [2.272, 6.73, 0.553], [7.666, 10.377, 0.395], [10.603, 6.926, 7.05], [7.45, 7.234, 7.054], [3.879, 9.152, 10.205], [4.933, 1.851, 7.717], [0.709, 7.928, 4.304], [6.279, 9.922, 8.432], [2.49, 7.957, 5.872], [5.233, 3.237, 2.388], [3.33, 10.12, 7.648], [6.72, 5.272, 9.256], [9.066, 6.338, 10.522], [2.183, 7.754, 8.506], [1.113, 4.237, 6.509], [5.266, 3.483, 10.171], [0.633, 5.236, 9.216], [10.169, 1.044, 8.711], [6.674, 6.137, 4.236], [6.695, 8.895, 5.389], [4.183, 10.092, 4.729], [7.484, 1.948, 9.203], [10.362, 1.879, 4.935], [0.124, 6.535, 2.114], [1.487, 0.079, 3.359], [1.019, 4.117, 1.166]], "Y": [[4.523, 5.133, 6.743], [5.615, 6.65, 1.043], [0.389, 10.296, 6.495], [4.652, 0.165, 1.637], [3.277, 2.138, 5.093], [8.379, 8.649, 2.828], [9.732, 4.704, 4.117], [3.163, 5.366, 3.557], [2.155, 2.133, 9.101], [0.198, 9.341, 10.621], [7.326, 1.379, 4.651]]}}, "structure_relaxed_by_dft": {"cubic_cell_side_angstrom": 10.731, "positions_angstrom": {"N": [[0.812, 6.757, 8.445], [6.844, 8.956, 7.101], [6.334, 0.983, 8.244], [10.141, 7.12, 3.581], [0.807, 0.342, 1.837], [3.224, 10.608, 3.407], [1.14, 1.213, 4.599], [6.538, 5.945, 7.699], [0.937, 5.011, 2.615], [0.673, 8.046, 6.074], [2.339, 7.332, 4.316], [4.616, 9.488, 8.644], [2.955, 7.658, 10.002], [3.468, 1.049, 7.44], [2.582, 4.236, 5.695], [1.251, 4.011, 8.197], [3.149, 9.518, 5.993], [1.073, 7.655, 1.333], [7.39, 6.205, 10.425], [6.805, 3.503, 9.45], [1.896, 9.406, 8.283], [1.501, 5.241, 10.691], [7.296, 7.299, 5.319]], "O": [[7.611, 4.831, 4.31], [6.812, 7.064, 2.844], [9.04, 7.193, 7.356], [5.116, 5.765, 4.761], [0.213, 1.196, 10.162], [6.761, 10.183, 1.736], [4.841, 8.803, 0.709], [8.935, 2.095, 8.521], [10.685, 3.267, 5.725], [9.247, 2.454, 3.851], [5.132, 0.589, 5.162], [9.068, 9.805, 0.982], [3.468, 6.243, 1.543], [7.687, 1.199, 10.635], [10.406, 3.091, 1.213], [5.253, 8.848, 4.544], [9.479, 6.014, 1.358], [3.805, 3.154, 3.188], [0.595, 9.515, 3.983], [5.061, 5.13, 9.943], [9.845, 10.229, 8.525], [5.188, 2.965, 6.523], [4.902, 2.688, 0.766], [1.933, 2.707, 0.736], [7.622, 9.903, 4.48], [6.128, 2.018, 2.905], [3.226, 10.6, 10.671], [5.64, 4.747, 2.216], [4.309, 2.823, 8.984], [9.766, 5.146, 9.568], [0.664, 1.375, 7.702], [0.032, 5.52, 6.183], [7.084, 9.589, 9.802], [9.636, 7.764, 10.166], [3.117, 7.099, 7.173], [9.4, 0.833, 5.762]], "Si": [[0.554, 1.703, 0.993], [2.267, 6.73, 0.571], [7.664, 10.365, 0.398], [10.587, 6.911, 7.049], [7.434, 7.23, 7.04], [3.872, 9.154, 10.188], [4.934, 1.853, 7.687], [0.715, 7.902, 4.297], [6.273, 9.915, 8.422], [2.495, 7.93, 5.865], [5.215, 3.23, 2.361], [3.329, 10.095, 7.632], [6.714, 5.286, 9.237], [9.051, 6.333, 10.508], [2.18, 7.738, 8.5], [1.102, 4.213, 6.512], [5.245, 3.507, 10.136], [0.64, 5.215, 9.209], [10.149, 1.051, 8.683], [6.657, 6.126, 4.228], [6.682, 8.887, 5.373], [4.17, 10.059, 4.711], [7.471, 1.961, 9.197], [10.342, 1.869, 4.922], [0.12, 6.517, 2.128], [1.48, 0.07, 3.344], [1.02, 4.11, 1.172]], "Y": [[4.52, 5.105, 6.743], [5.6, 6.652, 1.047], [0.382, 10.272, 6.473], [4.652, 0.177, 1.642], [3.269, 2.122, 5.076], [8.379, 8.634, 2.815], [9.7, 4.684, 4.13], [3.153, 5.352, 3.561], [2.171, 2.106, 9.103], [0.226, 9.323, 10.597], [7.316, 1.38, 4.607]]}}, "run_times": ["melt and quench on the learned potential PET-MAD-S 1.6, 6 runs (97 atoms): 9,827 to 10,267 s each on 4 vCPUs (AMD EPYC).", "r²SCAN+rVV10 relaxation in VASP, 6 runs (97 atoms): 265 to 501 s each on 16 vCPUs (AMD EPYC, Intel Xeon).", "r²SCAN response to a field in VASP, 4 runs (97 atoms): 744 to 1,612 s each on 16 vCPUs (AMD EPYC, Intel Xeon).", "r²SCAN+rVV10 force constants in VASP, 4 runs (97 atoms): 386 to 659 s each on 16 vCPUs (AMD EPYC, Intel Xeon).", "r²SCAN+rVV10 elastic constants in VASP, 6 runs (97 atoms): 555 to 959 s each on 16 vCPUs (AMD EPYC, Intel Xeon).", "HSE06 levels in VASP, 4 runs (97 atoms): 99 to 200 s each on 16 vCPUs (AMD EPYC, Intel Xeon).", "r²SCAN optical spectrum in VASP, 4 runs (97 atoms): 373 to 666 s each on 16 vCPUs (AMD EPYC, Intel Xeon)."]}